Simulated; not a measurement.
{"formula": "Rb4SnO4", "space_group": "P-1", "property": "large polarons", "method": {"name": "r²SCAN, by Fröhlich's model and Feynman's solution of it, from the band masses, the Born charges and the vibrations at Γ", "program": "dft", "known_error": "In our tests on six simple semiconductors and halides, the electrons' coupling lay within 20% of the value that follows from measurements in five (listed by Devreese, arXiv:cond-mat/0004497) and was half of it in CuCl (whose measured phonon we took from memory), and holes, edges of d or f bands and compounds of Pb, Bi or Po weren't tested."}, "notes": ["Spin–orbit coupling is left out. Where an edge is made of the levels of Sn, other than s levels, it can change that carrier's mass severalfold, and the other values change with the mass.", "Masses are in electron masses, at the polar phonons' energy from each band edge, and α is the Fröhlich coupling. The model leaves out short-range forces, which can trap a carrier whatever its α.", "Here k is in the reciprocal vectors of the cell that is given.", "The remaining notes are on the crystal's structure and ground state.", "The gap in r²SCAN is typically 20 to 30% too narrow, by our tests."], "caution": "Some of these results are doubtful; see the notes after them.", "structure": {"cell": {"a": 6.787, "b": 6.816, "c": 10.127, "alpha": 71.57, "beta": 79.09, "gamma": 66.5}, "sites": [["Rb", "2i", 0.2139, 0.4658, 0.1217], ["Rb", "2i", 0.2371, 0.2633, 0.5318], ["Rb", "2i", 0.2572, 0.9114, 0.3374], ["Rb", "2i", 0.278, 0.0065, 0.9426], ["Sn", "2i", 0.2747, 0.6564, 0.7475], ["O", "2i", 0.039, 0.7999, 0.8745], ["O", "2i", 0.1266, 0.6632, 0.5957], ["O", "2i", 0.4497, 0.3529, 0.8505], ["O", "2i", 0.4613, 0.8348, 0.6881]], "relaxed_in": "r²SCAN", "starting_structure": "a measured one from the Crystallography Open Database"}, "values": {"electron_frohlich_coupling": 3.17, "electron_polaron_binding_meV": 110, "electron_polaron_mass_m_e": 0.82, "hole_frohlich_coupling": null, "hole_polaron_binding_meV": null, "hole_polaron_mass_m_e": null, "mean_longitudinal_polar_phonon_meV": 33}, "ground_state": {"method": "r²SCAN", "program": "dft", "energy_above_hull_meV_per_atom": 0, "magnetic_order": "none"}, "notes_on_the_results": {"notes": ["ε∞ is 2.81 and ε₀ is 7.96, and 1/ε∞ − 1/ε₀, as a mean over directions, is 0.230. The longitudinal polar modes that screen most lie between 17 and 78 meV. One mean stands for them only roughly.", "Electrons, at Γ: the conductivity mass is 0.42, and α uses ⟨√m⟩² = 0.42. Summed over the polar modes, α is 3.17, and with a mean phonon of 33 meV the length √(ħ/2mω) is 16.5 Å. The polaron is bound by 110 meV, and its mass is 0.82.", "Holes, at the zone-boundary point k = (0.5, 0.5, 0): the conductivity mass is 3.3, and α uses ⟨√m⟩² = 3.6. Summed over the polar modes, α is 9.37, and with a mean phonon of 33 meV the length √(ħ/2mω) is 5.6 Å. The polaron is bound by 405 meV, and its mass is 500. With the band's anisotropy, the coupling is taken to add to the polaron's mass as α = 10.59 would in a round band. By direction and band, the masses run from about 2.0 to 9.2 or more, so one mass stands for them only roughly. The polaron's binding and mass are unsure, since so strongly coupled a carrier may well trap itself and hop, which a large polaron's model doesn't describe. None of these numbers for the holes counts as a value, since in r²SCAN another valley at the zone-boundary point k = (0, 0, 0.5), or a flat stretch of the band, lies within 0.05 eV of their edge, and the model leaves that out."]}, "run_times": {"this_property": ["r²SCAN DFPT Γ-point phonons, permittivity and Born charges with their ground state (18 atoms, 48 k-points, further k-points of its own for the field's response): 77 s on 16 vCPUs (AMD EPYC).", "r²SCAN single point with band energies, 2 runs (18 atoms, 24 k-points, bands at 189 k-points): 22 to 23 s each on 16 vCPUs (AMD EPYC).", "r²SCAN single point with band energies, 3 runs (18 atoms, 24 k-points, bands at 7 k-points): 12 to 14 s each on 4 vCPUs (AMD EPYC), summing to 39 s.", "Together these used 35 vCPU-minutes."]}}